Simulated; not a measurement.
{"material": "Hf0.5Zr0.5O2 with Y on 6.25% of the cation sites and compensating vacancies on 1.56% of the O sites, as a (001) film at +3% biaxial strain", "series": ["Hf0.5Zr0.5O2 with 2 X on cation sites and 1 anion vacancy, in a cell of 32 formula units, as a (001) film at +3% strain: the element X changes", "Hf0.5Zr0.5O2 with 2 Y on cation sites and 1 anion vacancy, in a cell of 32 formula units, as a (001) film: the strain changes", "Fluorite oxides with 2 Y on cation sites and 1 anion vacancy, in a cell of 32 formula units, as a (001) film at +3% strain: the host changes"], "method": "Plane-wave PAW DFT in our DFT code, with static nuclei, in a neutral periodic cell of 32 formula units, Hf15Zr15Y2O63. Structures were searched with the learned potential PET-MAD, which also proposed the steps, and relaxed on r²SCAN+rVV10's forces at the k-point (¼, ¼, ¼). Values in r²SCAN, PBEsol and LDA are each relaxed again in that functional, on its own lattice, and HSE06's are single points on the r²SCAN+rVV10 structures. Energies, gaps and charges are taken on four k-points that include Γ, after a search for lower electronic states, which also tries spin in the main method, and in the others if the gap is narrow. A gap is between the last filled and the first empty level there, a defect's included. The smooth cutoff is centred at 570 eV, or 510 eV in HSE06. The film is a bulk cell with no surfaces, whose plane is held at this strain from the same composition's stress-free polar phase (positive is tensile). It can stretch and shear out of that plane. The polar phase's long axis is a, its polar and spacer layers alternate along b, and its polar axis is c. Space groups are those of the pure oxides. The starting state was tested for a plateau by relaxing its atoms further, towards 0.001 eV/Å, and then its cell if they moved, and any fall of over 0.5 meV per formula unit was kept. The reversed states and any minimum on a route weren't tested so. The cations are in one fixed quasi-random arrangement. Coordinations are Hoppe's effective ones, with their weighted bond lengths. The dopants' and vacancies' sites aren't searched again in the reversed state, so it can differ in energy. Uniform reversal is a climbing elastic band on which the rows of anions along c are held in step, as is the ions' net shift along a and b. The atoms are otherwise free. A barrier is its top over the starting state. That top wasn't tested for a second unstable direction, so a lower way may lie beside it. The polarisation is half the charge that a reversal moves along c, by Berry phases. Those phases, and the images' and the reversed state's energies, are at (¼, ¼, ¼). The steepest slope is the field along c at which the band's own path would run downhill throughout. Nothing is relaxed in a field, so it only estimates the intrinsic coercive field. Real films switch by nuclei and moving walls, at lower fields. The free path holds no atoms, and its barrier depends on the cell's size. It was searched with PET-MAD, on which its way between the saddles rests. The other methods have only the saddle that is highest in the main one.", "known_errors": ["The checks against measurements give mean differences, for r²SCAN+rVV10 unless another method is named. Our marks were set beforehand. A value's is in brackets, and changes between compositions or stresses have to be within 50% of their size, with 80% going the right way.", "The polarisation by the tetragonal route, against spontaneous ones inferred from Y-doped HfO2 films: 12% off on 3 values (mark 20%). This met our marks.", "That polarisation, against √3 times the remanent one of (111) HfO2 films with Ce, Y or Zr: 2.1 times as large on 5 values (mark 20%); the changes are 46% off; 2 of 2 go the right way. This missed our marks. A remanent value counts only the part of a film that is polar and switches.", "The steepest slope of a uniform reversal's energy against its polarisation, on the route where it's least, against the coercive fields along c of (111) HfO2 films with Ce, Y or Zr: 7.7 times as large on 5 values (mark 50%). This missed our marks. Films switch by nuclei and moving walls.", "Barriers have no measured values. Other dopants weren't checked, nor the effects of vacancies or strain.", "VASP's r²SCAN+rVV10 differs by 4% on 22 barriers (of 74 meV per formula unit on average).", "In undoped crystals, on 24 barriers (of 106 meV per formula unit on average), the differences from the RPA are 5% for r²SCAN+rVV10, 7% for r²SCAN, 5% for PBEsol, 9% for LDA and 12% for HSE06.", "The free path is searched twice, the second time harder, and the lower sound one is kept. ", "Our DFT code warns that the Berry phases' mesh is coarse, but 2×2×4 k-points changed 15 polarisations by 0.3% at most.", "Another quasi-random arrangement of the dopants changed 48 uniform barriers by 11% on average, and 37 meV per formula unit at most."], "doubts": ["Some of these results are doubtful; see the notes after them."], "starting_state": {"r²SCAN+rVV10": {"a_b_c_A": [5.42, 5.207, 5.008], "angles_deg": [89.7, 90.2, 90.0], "volume_per_cation_site_A3": 35.33, "by_element": {"Y": {"coordination": 6.3, "bond_A": 2.284, "bader_charge_e": 2.25}, "Hf": {"coordination": 6.4, "bond_A": 2.143, "bader_charge_e": 2.73}, "Zr": {"coordination": 6.3, "bond_A": 2.151, "bader_charge_e": 2.69}, "O": {"coordination": 3.2, "bond_A": 2.153, "bader_charge_e": -1.36}}, "mean_anion_shifts_from_fluorite_A": {"tetragonal_along_a": 0.387, "polar_along_c": 0.232, "antipolar_along_c": 0.251}, "mean_stress_in_the_plane_GPa": 11.0}, "gap_eV": {"r²SCAN+rVV10": 3.78, "HSE06": 4.89}}, "uniform_reversal": {"by the tetragonal structure": {"motion": "The threefold oxygens go back through their fluorite sites, and the same layers end polar.", "barrier_meV_per_formula_unit": null, "polarisation_uC_per_cm2": {"r²SCAN+rVV10": 37.0, "PBEsol": 37.9, "LDA": 42.5}, "reversed_state's_energy_meV_per_formula_unit": {"r²SCAN+rVV10": 13.7, "PBEsol": 12.5, "LDA": 12.7}, "no_field": "The r²SCAN+rVV10 band left this route.", "r²SCAN+rVV10": {"tetragonal_minimum": "none, so the band may pass by other structures", "note": "A structure on the way lies below both polar states, so they're only metastable against it.", "anions'_mean_travel_against_the_cations_A": 0.456, "effective_charge_of_an_anion_over_that_travel_e": -1.82, "images": {"charge_switched_uC_per_cm2": [0.0, 6.1, 13.3, 21.4, 29.0, 35.1, 37.9, 39.5, 39.8, 40.0, 40.0, 39.9, 39.3, 39.2, 39.2, 41.5, 47.0, 54.9, 63.0, 69.1, 74.1], "energy_meV_per_formula_unit": [0.0, 3.9, 4.9, -6.1, -31.0, -60.1, -78.6, -70.8, -47.6, -16.1, 13.9, 25.7, 18.8, -2.8, -32.5, -43.3, -15.2, 8.6, 17.6, 16.9, 13.7], "largest_force_left_eV_per_A": 0.05}}, "top": {"r²SCAN+rVV10": {"a_b_c_A": [5.42, 5.207, 5.078], "angles_deg": [90.5, 96.8, 90.0], "volume_per_cation_site_A3": 35.57, "by_element": {"Y": {"coordination": 6.2, "bond_A": 2.258, "bader_charge_e": 2.25}, "Hf": {"coordination": 5.7, "bond_A": 2.097, "bader_charge_e": 2.71}, "Zr": {"coordination": 5.9, "bond_A": 2.13, "bader_charge_e": 2.68}, "O": {"coordination": 3.0, "bond_A": 2.121, "bader_charge_e": -1.36}}, "mean_anion_shifts_from_fluorite_A": {"tetragonal_along_a": 0.37, "polar_along_c": -0.013, "antipolar_along_c": -0.014}, "mean_stress_in_the_plane_GPa": 5.9}, "gap_eV": {"r²SCAN+rVV10": 4.31, "HSE06": 5.45}}}, "with the layers changing roles": {"motion": "The spacer layers turn polar as the polar ones turn into spacers. Halfway is the Pbcn structure, or the tetragonal one where the antipolar shift vanishes.", "no_band_to_a_reversed_state": "In r²SCAN+rVV10 the reversed state relaxed to a structure nearer to the monoclinic phase. It ended 0.09 Å rms from the pure monoclinic phase, with 0 atoms over 0.7 Å from its sites, and 9% of the way to the tetragonal phase."}, "across the cation planes": {"motion": "The threefold oxygens go on through a plane of cations, by the Pbcm structure. That moves charge the opposite way to the other two routes.", "barrier_meV_per_formula_unit": {"r²SCAN+rVV10": 156.9, "PBEsol": 157.3, "LDA": 140.7, "HSE06": 198.2}, "polarisation_uC_per_cm2": {"r²SCAN+rVV10": 71.8, "PBEsol": 71.4, "LDA": 68.5}, "steepest_slope_as_a_field_there_and_back_MV_per_cm": {"r²SCAN+rVV10": [16.3, 15.2], "PBEsol": [16.3, 15.2], "LDA": [15.7, 14.7]}, "reversed_state's_energy_meV_per_formula_unit": {"r²SCAN+rVV10": 5.3, "PBEsol": 4.8, "LDA": 4.3}, "r²SCAN+rVV10": {"anions'_mean_travel_against_the_cations_A": 0.766, "effective_charge_of_an_anion_over_that_travel_e": -2.1, "images": {"charge_switched_uC_per_cm2": [0.0, 8.6, 19.7, 33.9, 51.9, 71.8, 91.7, 109.7, 124.2, 135.0, 143.5], "energy_meV_per_formula_unit": [0.0, 8.8, 41.9, 90.7, 136.5, 156.8, 137.1, 90.2, 42.2, 13.3, 5.3], "largest_force_left_eV_per_A": 0.07}}, "top": {"r²SCAN+rVV10": {"a_b_c_A": [5.42, 5.207, 4.828], "angles_deg": [90.4, 89.9, 90.0], "volume_per_cation_site_A3": 34.06, "by_element": {"Y": {"coordination": 6.4, "bond_A": 2.303, "bader_charge_e": 2.24}, "Hf": {"coordination": 6.4, "bond_A": 2.153, "bader_charge_e": 2.72}, "Zr": {"coordination": 6.4, "bond_A": 2.169, "bader_charge_e": 2.67}, "O": {"coordination": 3.2, "bond_A": 2.158, "bader_charge_e": -1.36}}, "mean_anion_shifts_from_fluorite_A": {"tetragonal_along_a": 0.358, "polar_along_c": 0.595, "antipolar_along_c": 0.595}, "mean_stress_in_the_plane_GPa": 13.0}, "gap_eV": {"r²SCAN+rVV10": 3.4, "HSE06": 4.52}}}}, "lowest_free_path_found": {"search": "PET-MAD relaxed 8 paths, towards 2 reversed states. The one that was kept, by its r²SCAN+rVV10 top, began as the route by the tetragonal structure, taken as a moving front. It has 1 high summit in PET-MAD, of which r²SCAN+rVV10 refined 1.", "barrier_meV_per_formula_unit": {"r²SCAN+rVV10": 16.3, "PBEsol": 14.6, "LDA": 19.6}, "note": "Its rows of oxygen are in step at its top, as at a saddle of uniform reversal, though a single atom can lead the motion there. That top is lower than the bands above found.", "PET-MAD": {"deepest_well_on_the_way_under_both_polar_states_meV_per_formula_unit": 95}, "r²SCAN+rVV10": {"barrier_eV_per_cell": 0.52, "rows_of_oxygen_at_the_top": {"under a fifth of the way": 0, "on their way": 0, "over four fifths of the way": 8}}, "top": {"r²SCAN+rVV10": {"a_b_c_A": [5.42, 5.207, 5.028], "angles_deg": [90.6, 91.8, 90.0], "volume_per_cation_site_A3": 35.46, "by_element": {"Y": {"coordination": 6.3, "bond_A": 2.265, "bader_charge_e": 2.25}, "Hf": {"coordination": 6.2, "bond_A": 2.128, "bader_charge_e": 2.73}, "Zr": {"coordination": 6.2, "bond_A": 2.147, "bader_charge_e": 2.69}, "O": {"coordination": 3.2, "bond_A": 2.145, "bader_charge_e": -1.36}}, "mean_anion_shifts_from_fluorite_A": {"tetragonal_along_a": 0.392, "polar_along_c": -0.194, "antipolar_along_c": -0.24}, "mean_stress_in_the_plane_GPa": 9.3}, "gap_eV": {"r²SCAN+rVV10": 3.85, "HSE06": 4.97}}}, "changes": {"from": "Hf0.5Zr0.5O2 with Y on 6.25% of the cation sites and compensating vacancies on 1.56% of the O sites, as a (001) film at 0% biaxial strain", "the barrier to uniform reversal across the cation planes, in meV per formula unit": {"r²SCAN+rVV10": 7.2, "PBEsol": 5.5, "LDA": -8.9, "HSE06": 18.9, "methods_agree_on_the_sign": "no among these, but the polar phase isn't kept in r²SCAN"}, "the barrier on the lowest free path found, in meV per formula unit": {"r²SCAN+rVV10": -17.8, "PBEsol": -16.5, "LDA": -14.4, "methods_agree_on_the_sign": "yes among these, but the polar phase isn't kept in r²SCAN", "note": "The other case's record lists a doubt on this. The two paths lead to different reversed states, by different routes, which the methods can rank differently. The two paths differ in kind, as only one has its rows in step at its top."}, "the polarisation that reverses by the tetragonal structure, in μC/cm²": {"r²SCAN+rVV10": -11.6, "PBEsol": -11.4, "LDA": -8.6, "methods_agree_on_the_sign": "yes among these, but the polar phase isn't kept in r²SCAN"}, "the polarisation that reverses across the cation planes, in μC/cm²": {"r²SCAN+rVV10": 5.1, "PBEsol": 4.9, "LDA": 1.9, "methods_agree_on_the_sign": "yes among these, but the polar phase isn't kept in r²SCAN"}}, "r²SCAN+rVV10_structure_at_the_top_across_the_cation_planes": {"cell_A": [[10.84, 0.0, 0.0], [0.0, 10.413, 0.0], [0.009, -0.074, 9.655]], "fractional_positions": {"Y": "0.0105 0.0053 0.9744; 0.2353 0.5167 0.2218", "Hf": "0.0163 0.0082 0.4733; 0.9809 0.2401 0.7230; 0.0180 0.5106 0.4716; 0.9856 0.7419 0.2224; 0.2630 0.2384 0.4903; 0.2660 0.7425 0.4786; 0.4932 0.2434 0.2271; 0.4903 0.2277 0.7194; 0.5142 0.5157 0.9870; 0.5147 0.5132 0.4653; 0.4856 0.7460 0.2291; 0.7347 0.0084 0.7210; 0.7630 0.2382 0.9736; 0.7702 0.2471 0.4762; 0.7652 0.7375 0.9724", "Zr": "0.9834 0.2442 0.2307; 0.0128 0.5088 0.9718; 0.9817 0.7371 0.7279; 0.2363 0.0143 0.2248; 0.2291 0.0009 0.7251; 0.2593 0.2351 0.9666; 0.2351 0.5064 0.7214; 0.2656 0.7430 0.9685; 0.5161 0.0081 0.9757; 0.5172 0.0068 0.4689; 0.4860 0.7403 0.7261; 0.7378 0.0118 0.2257; 0.7371 0.5121 0.2296; 0.7278 0.5045 0.7179; 0.7689 0.7434 0.4786", "O": "0.1326 0.1612 0.1024; 0.1292 0.1522 0.3517; 0.1205 0.1431 0.5997; 0.1237 0.1508 0.8429; 0.0505 0.4242 0.2306; 0.1921 0.4191 0.4702; 0.0582 0.4193 0.7230; 0.1891 0.4185 0.9729; 0.1229 0.6550 0.0974; 0.1238 0.6577 0.3527; 0.1265 0.6431 0.5998; 0.1252 0.6430 0.8483; 0.0588 0.9251 0.2283; 0.1952 0.9248 0.4848; 0.0559 0.9186 0.7235; 0.2056 0.9264 0.9633; 0.3760 0.1085 0.1017; 0.3714 0.1155 0.3484; 0.3798 0.1003 0.5978; 0.3795 0.1090 0.8494; 0.4268 0.3377 0.4258; 0.3111 0.3216 0.7068; 0.4185 0.3439 0.0405; 0.3823 0.6215 0.0989; 0.3820 0.6158 0.3511; 0.3758 0.6001 0.5976; 0.3757 0.5940 0.8506; 0.3114 0.8365 0.2323; 0.4442 0.8292 0.4784; 0.3049 0.8190 0.7237; 0.4466 0.8286 0.9648; 0.6242 0.1518 0.1007; 0.6285 0.1537 0.3503; 0.6265 0.1470 0.5970; 0.6219 0.1472 0.8503; 0.5583 0.4331 0.2317; 0.6904 0.4260 0.4775; 0.5523 0.4107 0.7153; 0.6815 0.4156 0.9743; 0.6253 0.6514 0.1002; 0.6279 0.6532 0.3505; 0.6230 0.6466 0.5989; 0.6222 0.6419 0.8497; 0.5561 0.9303 0.2282; 0.6950 0.9258 0.4752; 0.5577 0.9236 0.7218; 0.6947 0.9229 0.9738; 0.8669 0.1150 0.1035; 0.8781 0.1021 0.3520; 0.8765 0.0987 0.5986; 0.8633 0.1089 0.8456; 0.8054 0.3305 0.2441; 0.9464 0.3264 0.4776; 0.8043 0.3249 0.7090; 0.9357 0.3299 0.9690; 0.8720 0.6003 0.1003; 0.8785 0.6071 0.3505; 0.8766 0.6001 0.5990; 0.8683 0.5948 0.8478; 0.8101 0.8309 0.2251; 0.9435 0.8288 0.4799; 0.8040 0.8250 0.7243; 0.9420 0.8083 0.9704"}}, "notes_on_the_results": {"doubts": ["In r²SCAN, the polar phase relaxed to a structure nearer to the monoclinic phase. It ended 0.09 Å rms from the pure monoclinic phase, with 0 atoms over 0.7 Å from its sites, and 11% of the way to the tetragonal phase.", "In r²SCAN+rVV10 the band by the tetragonal structure falls into another phase, and has its top between two forms of that, so its top (26.1 meV per formula unit) isn't counted as this route's barrier, and nor are the other methods'.", "In PET-MAD the free path passes through a structure 95 meV per formula unit below both polar states. The barrier that is given counts from the start, and the climb out of that structure is larger.", "The structure found as the free path's top lies no higher than an end of its path in HSE06 (11.3 meV per formula unit), so it's no top there, and isn't given as a barrier."]}, "run_times": ["tighter r²SCAN+rVV10 relaxations of the phases in our DFT code, 6 runs (95 atoms): 60 to 146 s each on 8 vCPUs (AMD EPYC, Intel Xeon).", "one route's r²SCAN+rVV10 relaxations and elastic bands in our DFT code, with starts and steps from PET-MAD, 3 runs (95 atoms): 375 to 1,361 s each on 8 vCPUs (AMD EPYC, Intel Xeon).", "a search for paths with PET-MAD, and its r²SCAN+rVV10 saddles in our DFT code, 2 runs (95 atoms): 746 to 1,244 s each on 16 vCPUs (Intel Xeon).", "r²SCAN+rVV10 single points in our DFT code, with a search for lower electronic states and Bader charges (95 atoms): 2,195 s on 8 vCPUs (Intel Xeon).", "the phases, bands and saddle relaxed again in r²SCAN, in our DFT code, with steps from PET-MAD (95 atoms): 608 s on 8 vCPUs (Intel Xeon).", "tighter r²SCAN relaxations of the phases in our DFT code (95 atoms): 496 s on 8 vCPUs (Intel Xeon).", "r²SCAN single points in our DFT code, with a search for lower electronic states (95 atoms): 469 s on 8 vCPUs (Intel Xeon).", "the phases, bands and saddle relaxed again in PBEsol, in our DFT code, with steps from PET-MAD (95 atoms): 1,718 s on 8 vCPUs (Intel Xeon).", "tighter PBEsol relaxations of the phases in our DFT code (95 atoms): 182 s on 8 vCPUs (AMD EPYC).", "PBEsol single points in our DFT code, with a search for lower electronic states (95 atoms): 227 s on 8 vCPUs (Intel Xeon).", "the phases, bands and saddle relaxed again in LDA, in our DFT code, with steps from PET-MAD (95 atoms): 1,779 s on 8 vCPUs (Intel Xeon).", "tighter LDA relaxations of the phases in our DFT code (95 atoms): 323 s on 8 vCPUs (Intel Xeon).", "LDA single points in our DFT code, with a search for lower electronic states (95 atoms): 176 s on 8 vCPUs (Intel Xeon).", "HSE06 single points in our DFT code, with a search for lower electronic states (95 atoms): 3,454 s on 16 vCPUs (Intel Xeon 6975P-C).", "r²SCAN+rVV10 single points in our DFT code, with a search for lower electronic states and Berry phases (95 atoms): 5,971 s on 8 vCPUs (Intel Xeon).", "PBEsol single points in our DFT code, with a search for lower electronic states and Berry phases (95 atoms): 419 s on 8 vCPUs (AMD EPYC).", "LDA single points in our DFT code, with a search for lower electronic states and Berry phases (95 atoms): 462 s on 8 vCPUs (Intel Xeon).", "HSE06 single points in our DFT code, with a search for lower electronic states (95 atoms): 14 s on one H100."]}